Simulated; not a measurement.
{"formula": "DyH2I", "space_group": "R-3m", "property": "band gap", "method": {"name": "HSE06, without phonons or spin–orbit coupling, but for the values that name the coupling", "program": "our DFT code", "known_error": "In our tests on six semiconductors with 4f electrons in the core, HSE06's gap was narrower than the measured one, mostly an edge of absorption, by 0.35 eV on average and by up to 0.6."}, "notes": ["HSE06's band edges were sought on its k-mesh, at points where the ground state's bands lie at or near their edges, and where its own levels pointed to a narrower gap. So a place that symmetry doesn't fix is usually taken from those bands, and is only rough.", "Real 4f levels can lie within the gap, and absorb light below it.", "Coordinates of k are in the reciprocal axes of the conventional cell.", "The remaining notes are on the crystal's structure and ground state.", "Dy is calculated as trivalent, with its 4f electrons held in the core, so their moment and levels are left out. Its PAW file is pslibrary's, regenerated with an added f projector that was set by agreement with VASP.", "The ground state's values with spin–orbit coupling are our DFT code's without it, plus the changes that VASP finds in r²SCAN, since our DFT code can't add it with our PAW files that hold 4f electrons in the core."], "values": {"band_gap_eV": 2.27, "gap_type": "indirect", "valence_top_at": "Γ", "conduction_bottom_at": "near k = (0.31, 0.33, 1.27)", "least_direct_gap_eV": 2.68, "least_direct_gap_at": "Γ", "band_gap_with_spin_orbit_eV": 2.25, "least_direct_gap_with_spin_orbit_eV": 2.61}, "structure": {"cell": {"a": 3.834, "c": 33.013}, "sites": [["Dy", "6c", 0, 0, 0.1191], ["H", "6c", 0, 0, 0.186], ["H", "6c", 0, 0, 0.457], ["I", "6c", 0, 0, 0.2795]], "relaxed_in": "r²SCAN+rVV10", "starting_structure": "a calculated one, made by putting other elements into a structure from the Materials Project or the Crystallography Open Database and relaxing it with the learned potential PET-OMat"}, "ground_state": {"method": "r²SCAN+rVV10", "program": "our DFT code", "energy_above_hull_meV_per_atom": 2, "band_gap_eV": 1.88, "band_gap_with_spin_orbit_eV": 1.86, "magnetic_order_without_4f_moments": "none"}, "notes_on_the_results": {"notes": ["The gap with spin–orbit coupling is HSE06's, less the 0.02 eV that the coupling takes from the gap in VASP's r²SCAN on this structure. That is only an estimate. The least direct gap with it is estimated in the same way. The coupling can't be added in our DFT code, since our PAW files with 4f electrons in the core are only scalar-relativistic."]}, "run_times": {"this_property": ["Our DFT code, HSE06 single point with band energies (8 atoms, 100 k-points, bands at 2 k-points): 45 s on 16 vCPUs (Intel Xeon)."]}}